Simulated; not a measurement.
{"formula": "MgGaF6", "space_group": "Fm-3m", "property": "magnetic ordering temperature, exchange couplings and magnons", "method": {"name": "r²SCAN linear response, with a classical Monte Carlo", "program": "The DFT code and UppASD 6.0.2"}, "notes": ["These values belong to the calculated collinear order, which may well not be the real one, and another order would have others.", "The spins are turned slightly, with all the electrons free to relax, and the energy is mapped on E = −Σ J e·e over pairs of unit vectors, so a positive J favours parallel spins.", "The Curie–Weiss temperature is much rougher than an ordering temperature, and can have the wrong sign where couplings compete.", "A coupling's neighbours are the number of such pairs that an atom of its first site has, on average.", "The remaining notes are on the crystal's structure and ground state.", "r²SCAN can give a metal moments that are too large, or that the real one lacks, and can choose the wrong order."], "caution": "Some of these results are doubtful; see the notes after them.", "values": {"curie_temperature_K": 116, "mean_field_temperature_K": 168, "curie_weiss_temperature_K": 168, "model_keeps_the_order": true, "magnon_bandwidth_meV": 782, "spin_wave_stiffness_meV_Å2": 538, "exchange_stiffness_pJ_per_m": 1.9, "mean_spins_with_what_they_induce_μB": {"F": 0.17}, "chief_couplings": [{"pair": "F–F", "distance_Å": 2.65, "neighbours": 4, "J_meV": 5.11}, {"pair": "F–F", "distance_Å": 2.78, "neighbours": 4, "J_meV": 4.29}, {"pair": "F–F", "distance_Å": 3.75, "neighbours": 1, "J_meV": 6.71}, {"pair": "F–F", "distance_Å": 3.84, "neighbours": 4, "J_meV": 1.18}, {"pair": "F–F", "distance_Å": 3.93, "neighbours": 1, "J_meV": 1.38}, {"pair": "F–F", "distance_Å": 4.7, "neighbours": 16, "J_meV": -0.96}, {"pair": "F–F", "distance_Å": 5.43, "neighbours": 8, "J_meV": 1.18}, {"pair": "F–F", "distance_Å": 5.43, "neighbours": 4, "J_meV": 0.31}]}, "structure": {"cell": {"a": 7.678}, "sites": [["Mg", "4a", 0, 0, 0], ["Ga", "4b", 0.5, 0.5, 0.5], ["F", "24e", 0.2556, 0, 0]], "relaxed_in": "r²SCAN", "starting_structure": "a calculated one from the Alexandria database"}, "ground_state": {"method": "r²SCAN", "program": "dft", "energy_above_hull_meV_per_atom": 138, "magnetic_order": "ferromagnetic"}, "notes_on_the_results": {"notes": ["No d or f shell in it has a moment of over 0.25 μB, so the model takes the atoms with the largest moments for its spins. Such moments needn't act as rigid spins, so its temperatures may be far off.", "An oxide or a halide without a gap is often a false metal, whose couplings can be far from the real crystal's.", "In this calculation it is a metal.", "All of one atom's couplings add up to: F +43.4 meV. The model fades them out between 12 and 24 Å, and each sum is of the faded ones, though the chief couplings are given whole.", "In the model this order is stable against every small turn, so no spiral, canting or other order lies lower.", "Moments this small change their size as they turn, which the model leaves out, so the temperatures may be wrong by a factor of two or more. Couplings that oppose this order cancel 32% of those that favour it. The Monte Carlo's figure is sensitive to errors in that share.", "The magnons are from linear spin-wave theory without anisotropy. The higher magnons would be broadened by the electrons' spin flips. The model holds these small moments at a fixed size, so its magnons may be far off.", "The response is on a k-mesh of 729 points, with a smearing of 0.1 eV.", "A metal's distant couplings converge slowly. In our test on 142 metals of up to 16 atoms, by the force theorem, a k-mesh 1.5 times as fine, with the couplings faded out by 36 Å, changed the mean-field temperature by a median 1%. It changed those stiffnesses and magnon speeds that we would give as values by a median 3%, and one in ten by over 14%, and it reversed the order's stability against small turns in 9 of the metals.", "The remaining notes are on the crystal's structure and ground state.", "The crystal's carriers and moments are those of holes in its anions' p bands. A functional without exact exchange spreads such holes too far, and so can a hybrid on the same symmetric structure. A real crystal would probably trap them, on single anions or in bonds between two, and not be a magnetic metal."]}, "run_times": {"this_property": ["r²SCAN single point (8 atoms, 5×5×5 k-mesh, spin-polarised, light settings): 6 s on 4 vCPUs (AMD EPYC).", "r²SCAN single point with exchange couplings (8 atoms, 9×9×9 k-mesh, spin-polarised): 4.1 min on 4 vCPUs (Intel Xeon).", "UppASD, classical Heisenberg Monte Carlo temperature scan with the model's ground state and spin waves (6 spins and 9,204 couplings per cell, supercells of some thousands of spins): 7.0 min on 4 vCPUs (AMD EPYC).", "Together these used 45 vCPU-minutes."]}}